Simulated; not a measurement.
{"formula": "Ca(SeH)I", "space_group": "P6_3mc", "property": "orbital make-up of the electronic states", "method": {"name": "r²SCAN+rVV10, with Löwdin's projections of the states", "program": "our DFT code", "known_error": "In our tests on 61 crystals, our DFT code and VASP agreed within 0.05 eV on a centre and 1 point on a share nine times in ten, but another choice of orbitals often changes a share by 10 to 60% of itself, and typically moves a centre by 0.1 eV, or by 0.3 for an early metal's d and 0.7 for a metal's p."}, "notes": ["Our DFT code projects the states on free atoms' orbitals, made orthogonal by Löwdin's method, and our own script averages over energy, so counts and shares are approximate.", "A shell's centre is the mean energy of the middle 80% of its filled states, over all its element's atoms, and its marks are the means around their 10% and 90% points. Its count includes its share of the bonds, so a formally empty shell has one too.", "Energies are from the valence-band top, and states are counted down to −12 eV, or −17 for Se 4p and I 5p. A shell may have gaps between its marks, so its centre is a mean and needn't be a level. Weight in a distant band can pull a mark far out, and the centre too.", "The shares of the highest filled and the lowest empty state are means over any states that are degenerate with them. Those within 0.3 eV can differ, since a flatter band nearby can outweigh that state.", "The rest of the states lies in shells that aren't named, such as most elements' outer s, or in no orbital, as between the atoms. Most metals' empty p shells aren't projected on, so their neighbours' counts and shares take in part of that weight.", "The empty d shell of Ca is projected on for the shares, and not for the counts.", "The d shell of Ca is wide enough to take in part of the neighbours' states, so its weight in the filled states can be too high.", "These states are calculated without spin–orbit coupling, which would split I 5p and Se 4p.", "The remaining notes are on the crystal's structure and ground state.", "The gap in r²SCAN+rVV10 is typically 20 to 30% too narrow, by our tests.", "With spin–orbit coupling a gap in r²SCAN+rVV10 is usually too narrow, so it needn't be nearer the real one than the gap without."], "structure": {"cell": {"a": 4.538, "c": 13.048}, "sites": [["Ca", "2b", "1/3", "2/3", 0], ["H", "2a", 0, 0, 0.208], ["Se", "2a", 0, 0, 0.096], ["I", "2b", "1/3", "2/3", 0.3581]], "relaxed_in": "r²SCAN+rVV10", "starting_structure": "a calculated one, made by putting other elements into a structure from the Materials Project or the Crystallography Open Database and relaxing it with the learned potential PET-OMat"}, "values": {"filled_shells": {"H 1s": {"electrons_per_atom": 0.6, "centre_eV": -4.15, "lower_mark_eV": -4.3, "upper_mark_eV": -3.3}, "Se 4p": {"electrons_per_atom": 5.0, "centre_eV": -1.47, "lower_mark_eV": null, "upper_mark_eV": -0.3}, "I 5p": {"electrons_per_atom": 5.7, "centre_eV": -1.28, "lower_mark_eV": -2.0, "upper_mark_eV": -0.4}}, "shares_within_0.3_eV_of_the_valence_band_top_percent": {"Se 4p": 59, "I 5p": 35, "Ca 3d": 4, "the rest": 1}, "shares_within_0.3_eV_of_the_conduction_band_bottom_percent": {"Ca 3d": 66, "H 1s": 12, "Se 4p": 5, "I 5p": 1, "the rest": 17}, "shares_of_the_highest_filled_state_percent": {"Se 4p": 55, "I 5p": 43, "Ca 3d": 2, "the rest": 1}, "shares_of_the_lowest_empty_state_percent": {"Ca 3d": 66, "H 1s": 10, "Se 4p": 4, "I 5p": 1, "the rest": 20}}, "ground_state": {"method": "r²SCAN+rVV10", "program": "our DFT code", "energy_above_hull_meV_per_atom": 40, "magnetic_order": "none"}, "notes_on_the_results": {"notes": ["Part of Se 4p lies far down, among the s bands, which pull its lower mark down to −4.2 eV, so that isn't given as a value."]}, "run_times": {"this_property": ["Our DFT code, r²SCAN+rVV10 single point with density of states, 2 runs (8 atoms, 147 k-points, 980-point k-mesh for the density of states): 12 to 20 s each on 16 vCPUs (Intel Xeon).", "Of these, the runs added for the analysis of the shells (methods run: r²SCAN+rVV10) used 3.2 vCPU-minutes.", "Of these, the runs added for the analysis of the band edges (methods run: r²SCAN+rVV10) used 5.3 vCPU-minutes.", "A calculation may also rest on runs that weren't added for it."]}}